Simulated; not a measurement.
{"formula": "BaSr2Pd9", "space_group": "R-3m", "property": "Bader charges", "method": {"name": "r²SCAN, with Bader's analysis of the density", "program": "our DFT code", "known_error": "In our tests on over 100 crystals, our DFT code's and VASP's mean charges of an element differed by 0.01 e in the median, and by about 0.3 e at most, in perchlorates, where our DFT code's match a calculation with all the electrons."}, "notes": ["Sites are numbered by element in the order of the structure's list, and are given only where an element's atoms differ by 0.05 e or more.", "A Bader charge is not an oxidation state: in a salt it's usually smaller, and in an alloy it also counts how the atoms share the space.", "Our own script averages the atoms' charges, and gives any maximum of the density on a bond between two like atoms of a non-metal or metalloid to those atoms.", "Electrons between the atoms, as in an electride, count as an atom's unless the density has a maximum there."], "values": {"mean_charges_e": {"Ba": 1.28, "Sr": 1.34, "Pd": -0.44}, "charges_of_unlike_sites_e": {"Pd1": -0.58, "Pd2": -0.28, "Pd3": -0.47}, "mean_basin_volumes_Å3": {"Ba": 23.4, "Sr": 17.6, "Pd": 19.7}}, "structure": {"cell": {"a": 5.518, "c": 26.879}, "sites": [["Ba", "3a", 0, 0, 0], ["Sr", "6c", 0, 0, 0.14], ["Pd", "3b", 0, 0, 0.5], ["Pd", "6c", 0, 0, 0.3323], ["Pd", "18h", 0.1661, 0.8339, 0.2494]], "relaxed_in": "r²SCAN", "starting_structure": "a calculated one from the Alexandria database"}, "ground_state": {"method": "r²SCAN", "program": "our DFT code", "energy_above_hull_meV_per_atom": 0, "magnetic_order": "none"}, "run_times": {"this_property": ["Our DFT code, r²SCAN single point with Bader charges (12 atoms, 392 k-points): 79 s on 4 vCPUs (Intel Xeon)."]}}